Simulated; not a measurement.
{"formula": "Mg4InSn4", "space_group": "I4/m", "property": "relaxed structure and formation energy", "method": {"name": "r²SCAN", "program": "dft", "known_error": "On alloys and other crystals with few anions or none in our tests, it missed measured formation enthalpies by 0.05 eV per atom and volumes by 1.5% on average. Its competing phases and elements may have used any of our builds. Put on one zero, their energies agreed within 0.13 meV per atom in nine of ten, but about one magnetic run in fifty ended in another state."}, "notes": ["A learned potential took the relaxation's first steps, and DFT finished it. No distortion of lower symmetry was looked for, except any that an order of spins or orbitals brings, so the crystal may be unstable against one.", "The values with spin–orbit coupling rest on a further run, with no atom moved. All the others leave it out.", "The hull is built from a list of measured and predicted phases of these elements, in the same method. Most of those were relaxed by a learned potential and then loosely by DFT, which in a few left the potential's cell as it was.", "The states at the Fermi level are averaged over about 0.1 eV.", "The formation energy is relative to hcp Mg, tetragonal In and grey Sn.", "Our list of phases has no other structure of this formula, so none was compared.", "r²SCAN puts grey tin, the reference for Sn, about 0.1 eV per atom too far below white tin, the metal (against the real difference in Mehl et al., arXiv:2010.07168). So a metal's formation energy can be about 0.1 eV too high for each Sn atom, as our fit to measured intermetallics also finds, with a wide scatter. That changes its energy above the hull only where elemental Sn is a competing phase."], "values": {"formation_energy_eV_per_atom": -0.007, "energy_above_hull_meV_per_atom": 167, "cohesive_energy_eV_per_atom": 2.48, "band_gap_eV": 0.0, "states_at_fermi_level_per_eV_per_atom": 0.45, "unenhanced_sommerfeld_coefficient_mJ_per_K2_per_mol_of_atoms": 1.07, "density_g_per_cm3": 5.24, "volume_Å3_per_atom": 24.18, "magnetic_order": "none", "formation_energy_with_spin_orbit_eV_per_atom": -0.007, "band_gap_with_spin_orbit_eV": 0.0, "states_at_fermi_level_with_spin_orbit_per_eV_per_atom": 0.45, "dimensions_of_bonding": 3, "is_polar": false, "nearest_neighbours_Å": {"Mg–Sn": 3.03, "Mg–In": 3.12}, "neighbours": {"Mg": "5 Sn (1 at 3.03, 2 at 3.08 and 2 at 3.10 Å), 2 In at 3.12 Å and 4 Mg (2 at 3.36 and 2 at 3.49 Å)", "In": "8 Mg at 3.12 Å, 2 In at 3.49 Å and 4 Sn at 3.60 Å", "Sn": "5 Mg (1 at 3.03, 2 at 3.08 and 2 at 3.10 Å), 6 Sn (4 at 3.43 and 2 at 3.49 Å) and 1 In at 3.60 Å [distorted anticuboctahedron]"}, "lowest_mixture_of_other_formulas": [{"formula": "Mg2Sn", "space_group": "Fm-3m", "share_of_atoms": 0.667, "formation_energy_eV_per_atom": -0.26, "structure_is_from": "the Materials Project"}, {"formula": "Sn", "share_of_atoms": 0.222}, {"formula": "In", "share_of_atoms": 0.111}], "energy_above_that_mixture_meV_per_atom": 167}, "structure": {"cell": {"a": 11.167, "c": 3.491}, "sites": [["Mg", "8h", 0.3149, 0.361, 0], ["In", "2a", 0, 0, 0], ["Sn", "8h", 0.0464, 0.3192, 0]], "relaxed_in": "r²SCAN", "before_relaxation": {"source": "a calculated one from the Alexandria database", "space_group": "I4/m", "cell": {"a": 11.351, "c": 3.452}, "sites": [["Mg", "8h", 0.316, 0.359, 0], ["In", "2a", 0, 0, 0], ["Sn", "8h", 0.0454, 0.3226, 0]]}}, "notes_on_the_results": {"notes": ["No moments survive from a start with parallel spins."]}, "run_times": {"relaxation_and_ground_state": ["The learned potential PET-MAD, first guess at the structure, which DFT may not use (9 atoms): 10 s on 4 vCPUs (AMD EPYC).", "r²SCAN single point, 3 runs (9 atoms): from 6 s (160 k-points, light settings) to 11 s (160 k-points, spin-polarised, light settings) on 4 vCPUs, summing to 28 s.", "r²SCAN single point (9 atoms, 625 k-points): 6 s on 16 vCPUs (AMD EPYC).", "r²SCAN relaxation (9 atoms, 192 k-points, 11 steps): 14 s on 16 vCPUs (AMD EPYC).", "r²SCAN single point with band energies (9 atoms, 324 k-points, bands at 168 k-points): 11 s on 16 vCPUs (AMD EPYC).", "r²SCAN single point with density of states (9 atoms, 81 k-points, 648-point k-mesh for the density of states): 24 s on 4 vCPUs (Intel Xeon).", "r²SCAN+SOC single point with density of states (9 atoms, 81 k-points, 648-point k-mesh for the density of states): 15 s on 16 vCPUs (AMD EPYC).", "Together these used 16 vCPU-minutes."]}}